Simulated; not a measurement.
{"formula": "K2CrSe3", "space_group": "C2/c", "property": "refractive index and optical absorption", "method": {"name": "r²SCAN+rVV10 by independent particles, moved to HSE06's gap, without excitons, local fields, phonons or spin–orbit coupling", "program": "dft", "known_error": "Our tests don't cover a spectrum that fails its checks."}, "notes": ["HSE06 can open a false gap in a magnetic chalcogenide, pnictide or intermetallic compound of V, Cr, Fe, Co or Ni that is really a metal, or make a real gap far too wide: in one of our tests three times the measured one.", "The remaining notes are on the crystal's structure and ground state.", "r²SCAN+rVV10 can choose the wrong magnetic order, or give one to a crystal that really has none."], "caution": "Some of these results are doubtful; see the notes after them.", "structure": {"cell": {"a": 11.85, "b": 8.436, "c": 6.835, "beta": 97.88}, "sites": [["K", "8f", 0.1582, 0.1633, 0.1851], ["Cr", "4e", 0, 0.5778, 0.25], ["Se", "4e", 0, 0.8517, 0.25], ["Se", "8f", 0.1336, 0.4538, 0.4909]], "relaxed_in": "r²SCAN+rVV10", "starting_structure": "a calculated one from the Alexandria database"}, "values": {"refractive_index_at_589_nm": null, "onset_of_direct_absorption_at_1_per_μm_eV": null}, "ground_state": {"method": "r²SCAN+rVV10", "program": "dft", "energy_above_hull_meV_per_atom": 88, "magnetic_order": "ferromagnetic", "kind_of_order_is_decided_in_this_method": false}, "notes_on_the_results": {"notes": ["The unshifted direct gap is under 0.15 eV. The dipoles grow as one over that gap, and a shift doesn't shrink them, so the absorption near the edge can be far too high. So none of the figures in these notes is given as a value.", "Optical spectrum by independent particles, in the DFT code with r²SCAN+rVV10, without excitons, local fields, phonons or spin–orbit coupling. Every transition is moved up by 0.38 eV, which makes the least direct gap 0.46 eV, as in HSE06. That is also its band gap.", "The transition across r²SCAN+rVV10's least direct gap, at Γ, is weak: its Kane energy 2|p|²/m is 0.02 eV, as a mean over polarisations. The first one at that point whose mean Kane energy is 1 eV or more lies 2.19 eV higher.", "Averaged over polarisations, absorption reaches 1 per μm (10⁴ cm⁻¹) at 0.50 eV, which is 0.04 eV above the band gap of 0.46 eV, and 10 per μm at 0.98 eV. At 589 nm (2.10 eV) it is 15 per μm.", "Some polarisation reaches 1 per μm at 0.47 eV, and at 0.89 eV all of them do, a spread of 0.42 eV. The first polarisation lies along b and the last at 23° from a, 90° apart. In between, the strongest absorption falls back to 1.9 per μm, at 0.65 eV.", "Up to 7 eV, the mean ε₂, smoothed by 0.1 eV, has 6 peaks, of which the lowest in energy and the most prominent are 5.5 at 1.0 eV, 4.5 at 1.6 eV, 5.5 at 2.5 eV and 5.3 at 3.4 eV.", "With the ions held, the mean permittivity is 8.71 in the static limit, for a long-wave index of 2.95 and a birefringence of 0.704. At 589 nm the mean refractive index is 2.56 (2.24 along b, 2.50 along a and 2.92 perpendicular to the ab plane), with a birefringence of 0.679. That photon's energy lies above the direct gap, so the index there is the real part of a complex one, and can change fast with the wavelength. The mean index doesn't rise from 656 nm to 486, where it is 2.49 and 2.41, so it has no Abbe number.", "Sunlight (AM1.5G) offers 66.8 mA/cm² above the band gap of 0.46 eV, of which a film 500 nm thick on a mirror, with no reflection at its front, absorbs 63.2. With only the radiative loss of a perfect absorber with that gap, the film's efficiency would be 11.9%.", "The shift exceeds the gap that it corrects, so the strength of the absorption near the edge is uncertain. In a magnet one shift for all transitions is crude, and those within an ion's own shell, which colour many such crystals, are missing.", "The remaining notes are on the crystal's structure and ground state.", "The magnetic order is undecided, since the lowest states are too close to rank with confidence.", "The gap depends on the order: in r²SCAN+rVV10 and on the same k-points, another state, with opposed spins and no net moment, has a gap of 0.28 eV.", "Calculated moments can open a gap as narrow as this crystal's in one that is really a metal, as r²SCAN's do in TaSe₂, though a real gap may also be wider."]}, "run_times": {"this_property": ["HSE06 single point with band energies, 2 runs (12 atoms, 3×3×3 k-mesh, bands at 5 k-points, spin-polarised): 70 s to 1.7 min each on 16 vCPUs (Intel Xeon).", "PBEsol+U single point, 6 runs (12 atoms, 9 k-points, spin-polarised): 6 to 13 s each on 4 vCPUs (Intel Xeon), summing to 55 s.", "PBEsol+U search for the lowest filling of the orbitals (12 atoms, 9 k-points, spin-polarised, light settings): 9 s on 4 vCPUs (Intel Xeon).", "HSE06 single point (12 atoms, 3×3×3 k-mesh, spin-polarised): 52 s on 16 vCPUs (Intel Xeon).", "r²SCAN+rVV10 single point with independent-particle optics (12 atoms, 288 k-points, 144-point k-mesh for the optics, 153 bands, k·p interpolation between the k-points, spin-polarised): 64 s on 16 vCPUs (AMD EPYC).", "r²SCAN+rVV10 single point with independent-particle optics (12 atoms, 288 k-points, 1 k-point for the optics, 26 empty bands, spin-polarised): 93 s on 16 vCPUs (Intel Xeon).", "Together these used 1.8 vCPU-hours."]}}